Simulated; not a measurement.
{"formula": "Zn6Al", "space_group": "P4/nbm", "property": "relaxed structure and formation energy", "method": {"name": "r²SCAN", "program": "dft", "known_error": "On alloys and other crystals with few anions or none in our tests, it missed measured formation enthalpies by 0.05 eV per atom and volumes by 1.5% on average. Its competing phases and elements may have used any of our builds. Put on one zero, their energies agreed within 0.13 meV per atom in nine of ten, but about one magnetic run in fifty ended in another state."}, "notes": ["A learned potential took the relaxation's first steps, and DFT finished it. No distortion of lower symmetry was looked for, except any that an order of spins or orbitals brings, so the crystal may be unstable against one.", "The hull is built from a list of measured and predicted phases of these elements, in the same method. Most of those were relaxed by a learned potential and then loosely by DFT, which in a few left the potential's cell as it was.", "The states at the Fermi level are averaged over about 0.1 eV.", "A label such as Zn1 counts that element's sites, in the structure's order.", "The formation energy is relative to hcp Zn and fcc Al.", "Our list of phases has no other structure of this formula, so none was compared."], "values": {"formation_energy_eV_per_atom": 0.122, "energy_above_hull_meV_per_atom": 122, "cohesive_energy_eV_per_atom": 1.65, "band_gap_eV": 0.0, "states_at_fermi_level_per_eV_per_atom": 0.23, "unenhanced_sommerfeld_coefficient_mJ_per_K2_per_mol_of_atoms": 0.55, "density_g_per_cm3": 6.4, "volume_Å3_per_atom": 15.55, "magnetic_order": "none", "dimensions_of_bonding": 3, "is_polar": false, "nearest_neighbours_Å": {"Zn–Zn": 2.4, "Zn–Al": 2.84}, "neighbours": {"Zn1": "5 Zn (1 at 2.40 and 4 at 2.59 Å) and 4 Al at 2.84 Å", "Zn2": "10 Zn at 2.52 to 2.90 Å and 1 Al at 3.21 Å", "Al": "12 Zn (8 at 2.84 and 4 at 3.21 Å)"}, "shortest_distances_of_other_pairs_Å": {"Al–Al": 3.64}, "lowest_mixture_of_other_formulas": [{"formula": "Zn", "share_of_atoms": 0.857}, {"formula": "Al", "share_of_atoms": 0.143}], "energy_above_that_mixture_meV_per_atom": 122}, "structure": {"origin_choice": 2, "cell": {"a": 5.152, "c": 8.201}, "sites": [["Zn", "4g", 0.25, 0.25, 0.1464], ["Zn", "8m", 0.0772, 0.9228, 0.3602], ["Al", "2c", 0.75, 0.25, 0]], "relaxed_in": "r²SCAN", "before_relaxation": {"source": "a calculated one from the Alexandria database", "space_group": "P4/nbm", "origin_choice": 2, "cell": {"a": 5.285, "c": 8.22}, "sites": [["Zn", "4g", 0.25, 0.25, 0.1465], ["Zn", "8m", 0.0775, 0.9225, 0.3586], ["Al", "2c", 0.75, 0.25, 0]]}}, "notes_on_the_results": {"notes": ["No lower state came from starting with parallel spins."]}, "run_times": {"relaxation_and_ground_state": ["The learned potential PET-MAD, first guess at the structure, which DFT may not use (14 atoms): 13 s on 4 vCPUs (AMD EPYC).", "r²SCAN single point, 5 runs (14 atoms): from 10 s (150 k-points, light settings) to 26 s (150 k-points, spin-polarised, light settings) on 4 vCPUs (Intel Xeon), summing to 96 s.", "r²SCAN relaxation, 2 runs (14 atoms): 10 s (192 k-points, 8 steps) and 13 s (384 k-points, 5 steps) on 16 vCPUs (Intel Xeon).", "r²SCAN single point with band energies (14 atoms, 192 k-points, bands at 123 k-points): 21 s on 16 vCPUs (Intel Xeon).", "Together these used 19 vCPU-minutes."]}}